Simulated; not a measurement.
{"formula": "BaGdAgSeS2", "space_group": "Cmcm", "property": "effective masses", "method": {"name": "r²SCAN+rVV10 without spin–orbit coupling or phonons, as the bare bands' conductivity masses, averaged over each edge's carriers at 300 K", "program": "The DFT code and BoltzTraP2 26.3.1", "known_error": "We have no test on magnets, whose masses depend strongly on the functional."}, "notes": ["A carrier's mass is the harmonic mean over directions.", "The distance to the next band is the least at one k-point, among the states within 0.1 eV of the edge.", "Spin–orbit coupling on its heavy atoms can change the masses markedly.", "The moments are held in their order, which a real crystal may have lost at 300 K. Another order, even of nearly the same energy, can halve or double a heavy mass.", "The remaining notes are on the crystal's structure and ground state.", "The gap in r²SCAN+rVV10 is typically 20 to 30% too narrow, by our tests.", "r²SCAN+rVV10 can choose the wrong magnetic order, or give one to a crystal that really has none."], "values": {"electron_mass_mₑ": 0.91, "electron_masses_by_direction_mₑ": {"along a": 0.54, "along c": 1.3, "along b": 1.5}, "electron_density_of_states_mass_mₑ": 1.0, "effective_density_of_conduction_states_at_300_K_per_cm3": 2.5e+19, "distance_to_the_next_conduction_band_of_its_spin_eV": 0.21, "hole_mass_mₑ": 0.9, "hole_masses_by_direction_mₑ": {"along a": 0.59, "along c": 0.84, "along b": 2.2}, "hole_density_of_states_mass_mₑ": 1.1, "effective_density_of_valence_states_at_300_K_per_cm3": 2.8e+19, "distance_to_the_next_valence_band_of_its_spin_eV": 0.0}, "structure": {"cell": {"a": 4.16, "b": 13.892, "c": 10.605}, "sites": [["Ag", "4c", 0, 0.4692, 0.25], ["Ba", "4c", 0, 0.7577, 0.25], ["Gd", "4a", 0, 0, 0], ["Se", "4c", 0, 0.0845, 0.25], ["S", "8f", 0, 0.3682, 0.0548]], "relaxed_in": "r²SCAN+rVV10", "starting_structure": "a calculated one from the Open Quantum Materials Database"}, "ground_state": {"method": "r²SCAN+rVV10", "program": "dft", "energy_above_hull_meV_per_atom": 27, "magnetic_order": "antiferromagnetic"}, "notes_on_the_results": {"notes": ["The magnetic cell is twice as large as the crystal's primitive cell. That folds the bands, so the next band can be the same one, brought from another wavevector."]}, "run_times": {"this_property": ["r²SCAN+rVV10 single point with band energies, 8 runs (24 atoms, 72 k-points, spin-polarised): from 50 s (bands at 32 k-points) to 5.2 min (bands at 160 k-points) on 16 vCPUs, summing to 27 min.", "BoltzTraP2, band interpolation and Boltzmann transport (24 atoms, 12 bands, 629 irreducible k-points): 16 s on 4 vCPUs (AMD EPYC).", "Together these used 7.2 vCPU-hours."]}}